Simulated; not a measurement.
{"formula": "YScRhIr", "space_group": "F-43m", "property": "plasma frequency and Fermi velocity", "method": {"name": "r²SCAN", "program": "The DFT code and BoltzTraP2 26.3.1", "known_error": "In our tests on 28 metals, its plasma frequencies missed the measured ones by 13% in the median and were mostly too high, most of all in the magnets Fe and FeSn, at 1.7 and 2.6 times the measured."}, "notes": ["BoltzTraP2 interpolated the bands from 1540 irreducible k-points. The sums over the Fermi surface are at 300 K, without spin–orbit coupling. The plasma frequency is Drude's, unscreened. All electrons are taken to have one mean free path λ, which isn't calculated. Correlations that make electrons heavier are left out."], "values": {"plasma_frequency_eV": 3.89, "rms_fermi_velocity_1e5_m_per_s": 5.73, "resistivity_times_mean_free_path_1e-16_ohm_m2": 20.1}, "structure": {"cell": {"a": 6.635}, "sites": [["Y", "4a", 0, 0, 0], ["Sc", "4b", 0.5, 0.5, 0.5], ["Rh", "4c", 0.25, 0.25, 0.25], ["Ir", "4d", 0.75, 0.75, 0.75]], "relaxed_in": "r²SCAN", "starting_structure": "a calculated one from the Alexandria database"}, "ground_state": {"method": "r²SCAN", "program": "dft", "energy_above_hull_meV_per_atom": 49, "magnetic_order": "none"}, "notes_on_the_results": {"notes": ["On their own k-mesh, these sums have 0.32 states per eV and atom at the Fermi level."]}, "run_times": {"this_property": ["r²SCAN single point with band energies, 8 runs (4 atoms, 9×9×9 k-mesh): from 6 s (bands at 45 k-points) to 22 s (bands at 624 k-points) on 4 vCPUs (AMD EPYC), summing to 2.0 min.", "r²SCAN single point with band energies (4 atoms, 9×9×9 k-mesh, bands at 1,540 k-points): 15 s on 16 vCPUs (AMD EPYC).", "BoltzTraP2, band interpolation and Boltzmann transport, 5 runs (4 atoms, 4 bands): from 9 s (45 irreducible k-points) to 44 s (1,540 irreducible k-points) on 4 vCPUs (Intel Xeon), summing to 94 s.", "Together these used 18 vCPU-minutes."]}}